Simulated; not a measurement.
{"formula": "Li2CaSiO4", "space_group": "I-42m", "property": "infrared spectrum", "method": {"name": "r²SCAN, from the harmonic vibrations at Γ and the Born charges", "program": "dft", "known_error": "In our tests of r²SCAN on 200 measured infrared and Raman lines of 41 crystals, half of the frequencies were within 1.6% and nine in ten within 7%, soft ones worst, but no intensity was compared with a measurement."}, "notes": ["By symmetry, the optical modes are 2A1 + 2B1, seen in Raman spectra alone; 4B2 + 6E, seen in both Raman and infrared spectra; and A2, seen in neither.", "Only a few kinds of bond are examined in naming a mode's motion, so it may also stretch others.", "The lines are at their harmonic, transverse frequencies. Stability away from Γ wasn't calculated. Intensities are areas, averaged over directions and for a mole of the formula as it's written. A relative one has the largest as 100, and is null where symmetry forbids the line. Brackets give the direction of the field that is absorbed. Only the main shares of the kinetic energy are given.", "The remaining notes are on the crystal's structure and ground state.", "The gap in r²SCAN is typically 20 to 30% too narrow, by our tests."], "structure": {"cell": {"a": 5.029, "c": 6.459}, "sites": [["Li", "4d", 0, 0.5, 0.25], ["Ca", "2a", 0, 0, 0], ["Si", "2b", 0, 0, 0.5], ["O", "8i", 0.1905, 0.1905, 0.3571]], "relaxed_in": "r²SCAN", "starting_structure": "a measured one from the Crystallography Open Database"}, "values": {"infrared_active_lines": 10, "strongest_line_cm-1": 889, "its_intensity_km_per_mol": 1505, "total_intensity_km_per_mol": 4802, "highest_polar_longitudinal_frequency_cm-1": 1002, "lines": [{"frequency_cm-1": 194, "symmetry": "B2 (∥ c)", "relative_intensity": 27, "raman_active": true, "kinetic_energy": "Ca 69%, O 25%"}, {"frequency_cm-1": 252, "symmetry": "E (⊥ c)", "relative_intensity": 39, "raman_active": true, "kinetic_energy": "Ca 68%, O 25%"}, {"frequency_cm-1": 278, "symmetry": "E (⊥ c)", "relative_intensity": 0, "raman_active": true, "kinetic_energy": "O 95%", "motion": "turns SiO₄ groups"}, {"frequency_cm-1": 361, "symmetry": "A1", "relative_intensity": null, "raman_active": true, "kinetic_energy": "O 100%", "motion": "bends SiO₄ groups"}, {"frequency_cm-1": 367, "symmetry": "A2", "relative_intensity": null, "raman_active": false, "kinetic_energy": "O 100%", "motion": "turns SiO₄ groups"}, {"frequency_cm-1": 376, "symmetry": "B2 (∥ c)", "relative_intensity": 22, "raman_active": true, "kinetic_energy": "Li 89%"}, {"frequency_cm-1": 419, "symmetry": "B1", "relative_intensity": null, "raman_active": true, "kinetic_energy": "Li 88%"}, {"frequency_cm-1": 438, "symmetry": "B1", "relative_intensity": null, "raman_active": true, "kinetic_energy": "O 88%", "motion": "bends SiO₄ groups"}, {"frequency_cm-1": 469, "symmetry": "E (⊥ c)", "relative_intensity": 0, "raman_active": true, "kinetic_energy": "Li 74%"}, {"frequency_cm-1": 493, "symmetry": "E (⊥ c)", "relative_intensity": 31, "raman_active": true, "kinetic_energy": "Li 93%"}, {"frequency_cm-1": 528, "symmetry": "B2 (∥ c)", "relative_intensity": 10, "raman_active": true, "kinetic_energy": "O 63%, Si 35%", "motion": "bends SiO₄ groups"}, {"frequency_cm-1": 536, "symmetry": "E (⊥ c)", "relative_intensity": 49, "raman_active": true, "kinetic_energy": "O 60%, Li 22%, Si 17%", "motion": "bends SiO₄ groups"}, {"frequency_cm-1": 816, "symmetry": "A1", "relative_intensity": null, "raman_active": true, "kinetic_energy": "O 100%", "motion": "stretches Si–O symmetrically"}, {"frequency_cm-1": 872, "symmetry": "B2 (∥ c)", "relative_intensity": 40, "raman_active": true, "kinetic_energy": "O 59%, Si 40%", "motion": "stretches Si–O antisymmetrically"}, {"frequency_cm-1": 889, "symmetry": "E (⊥ c)", "relative_intensity": 100, "raman_active": true, "kinetic_energy": "O 59%, Si 41%", "motion": "stretches Si–O antisymmetrically"}]}, "ground_state": {"method": "r²SCAN", "program": "dft", "energy_above_hull_meV_per_atom": 0, "magnetic_order": "none"}, "notes_on_the_results": {"notes": ["The Born charges, as means over directions and each element's atoms, are 1.00 for Li, 2.40 for Ca, 2.98 for Si and −1.85 for O. A line's dipole needn't follow from the mean Born charges, since their principal values run from −2.35 to −1.48 for O."]}, "run_times": {"this_property": ["r²SCAN DFPT Γ-point phonons, permittivity and Born charges with their ground state (8 atoms, 5×5×5 k-mesh, further k-points of its own for the field's response): 25 s on 4 vCPUs (AMD EPYC)."]}}